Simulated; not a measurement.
{"formula": "Dy3Pd2Ga9", "space_group": "Immm", "property": "electric field gradients and quadrupole couplings", "method": {"name": "r²SCAN", "program": "our DFT code", "known_error": "In our tests on 74 crystals, 83 quadrupole couplings of various elements lay typically 10% from the measured ones, and within 25% four times in five, though small ones can be far off."}, "notes": ["The gradients are for atoms at rest. Vzz is the tensor's principal value of largest size. A coupling is the size of eQVzz/h, for the isotope's tabulated quadrupole moment Q (Stone, IAEA, INDC(NDS)-0833, 2021). A site's number counts its element's sites in the structure's order.", "The gradient at Pd is what is left of large parts that cancel. In our repeats of gradients over 0.3 × 10²¹ V/m² that passed our other checks, our DFT code's and VASP's sizes differed by over a quarter at 3 of 36 sites of Pd and 12 of 55 of Pt.", "In our tests on five metals of lanthanides with 4f in the core, each relaxed in both codes, our DFT code's and VASP's gradients at atoms other than the lanthanide and Pt differed by up to a quarter, and small ones and their asymmetries by more.", "Any hyperfine field from the 4f moments of Dy is left out.", "The remaining notes are on the crystal's structure and ground state.", "Dy is calculated as trivalent, with its 4f electrons held in the core, so their moment and levels are left out. Its PAW file is pslibrary's, regenerated with an added f projector that was set by agreement with VASP."], "caution": "Some of these results are doubtful; see the notes after them.", "values": {"sites": {"Dy1": {"Vzz_1e21_V_per_m2": null}, "Dy2": {"Vzz_1e21_V_per_m2": null}, "Pd": {"Vzz_1e21_V_per_m2": 1.41, "asymmetry": 0.63, "isotope": "105Pd", "quadrupole_coupling_size_MHz": 22.4, "highest_NQR_line_MHz": 6.3}, "Ga1": {"Vzz_1e21_V_per_m2": 2.55, "asymmetry": 0.88, "Vzz_axis": "along b", "isotope": "69Ga", "quadrupole_coupling_size_MHz": 10.5, "highest_NQR_line_MHz": 5.91}, "Ga2": {"Vzz_1e21_V_per_m2": 5.15, "asymmetry": 0.62, "Vzz_axis": "at 78° to its shortest bond (to Ga)", "isotope": "69Ga", "quadrupole_coupling_size_MHz": 21.3, "highest_NQR_line_MHz": 11.3}, "Ga3": {"Vzz_1e21_V_per_m2": 2.73, "asymmetry": 0.09, "Vzz_axis": "at 39° to its shortest bond (to Ga)", "isotope": "69Ga", "quadrupole_coupling_size_MHz": 11.3, "highest_NQR_line_MHz": 5.65}}}, "structure": {"cell": {"a": 4.244, "b": 9.424, "c": 12.482}, "sites": [["Dy", "2a", 0, 0, 0], ["Dy", "4i", 0, 0, 0.3028], ["Pd", "4h", 0, 0.1892, 0.5], ["Ga", "2d", 0.5, 0, 0.5], ["Ga", "8l", 0, 0.2808, 0.138], ["Ga", "8l", 0, 0.3672, 0.3431]], "relaxed_in": "r²SCAN", "starting_structure": "a calculated one from the Materials Project"}, "ground_state": {"method": "r²SCAN", "program": "our DFT code", "energy_above_hull_meV_per_atom": 0, "magnetic_order_without_4f_moments": "none"}, "notes_on_the_results": {"notes": ["In 10²¹ V/m², Vzz comes out as −6.0 (asymmetry 0.44) at Dy1 and −6.56 (asymmetry 0.72) at Dy2. That isn't given as a value, since the 4f electrons are frozen as a round shell, which leaves out their own gradient.", "By Löwdin's projections, Ga1's p orbital along the axis of Vzz holds 0.70 electrons, and the two across it 0.80 each on average; Ga2's p orbital along the axis of Vzz holds 0.67 electrons, and the two across it 0.78 each on average; Ga3's p orbital along the axis of Vzz holds 0.73 electrons, and the two across it 0.79 each on average. These counts move charge from anions to cations, so they compare only between sites with like neighbours, and to about 0.03 electron. In our tests an imbalance of under 0.2 electron followed the gradient poorly.", "At Pd, a coarser mesh of k-points may change the gradient by up to a quarter, or by 0.04 × 10²¹ V/m² where it is small.", "Where the asymmetry is near 1, Vzz's sign and axis say little."]}, "run_times": {"this_property": ["Our DFT code, r²SCAN single point with electric field gradients, 2 runs (14 atoms): 19 s (400 k-points) and 21 s (768 k-points) on 16 vCPUs (AMD EPYC).", "Our DFT code, r²SCAN single point (14 atoms, 400 k-points): 21 s on 16 vCPUs (AMD EPYC).", "Together these used 16 vCPU-minutes."]}}